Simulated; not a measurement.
{"formula": "ZnNiSnF6", "space_group": "P312", "property": "lattice thermal conductivity", "of": {"temperature_K": 300}, "method": {"name": "harmonic phonons by finite displacements in r²SCAN+U", "program": "Our DFT code for the forces and phonopy 4.13 for the interpolation, with our own scripts for the force constants and sums", "known_error": "In our tests of r²SCAN, 11 of 136 crystals with a measured structure had an imaginary mode, and in 7 crystals whose lowest mode was at 20i to 73i cm⁻¹, VASP's lay within 9 cm⁻¹ of it."}, "notes": ["Its magnetic state has less symmetry than its space group, as has any distortion that comes with it, which can split modes, and where it makes two kinds of one named point, the softer is listed.", "The values leave out spin–orbit coupling.", "The remaining notes are on the crystal's structure and ground state.", "In our tests on five chlorides and bromides, the gap in r²SCAN with a U was up to 1.5 eV too narrow. We have tested no fluoride, whose gap may be several eV too narrow.", "r²SCAN+U can choose the wrong magnetic order, or give one to a crystal that really has none."], "values": {"conductivity_W_per_m_K": null}, "structure": {"cell": {"a": 5.299, "c": 5.13}, "sites": [["Zn", "1a", 0, 0, 0], ["Ni", "1c", "1/3", "2/3", 0], ["Sn", "1f", "2/3", "1/3", 0.5], ["F", "6l", 0.0306, 0.3365, 0.7852]], "relaxed_in": "r²SCAN+U (U = 2.4 eV on Ni)", "starting_structure": "a calculated one from the Alexandria database"}, "ground_state": {"method": "r²SCAN+U", "program": "our DFT code", "energy_above_hull_meV_per_atom": 50, "magnetic_order": "antiferromagnetic"}, "notes_on_the_results": {"notes": ["No conductivity was calculated, since the Boltzmann equation needs every phonon to be real.", "There are imaginary modes at 2 of the 6 wavevectors that were calculated. The lowest calculated mode is 20i cm⁻¹ at L. It has 41% of its kinetic energy on F, 21% on Sn, 20% on Zn and 18% on Ni. F moves furthest. So the crystal would probably distort at 0 K, unless zero-point motion prevents it. Heat can make such a structure stable, which harmonic phonons can't show."]}, "run_times": {"this_property": ["Our DFT code, r²SCAN+U single point (18 atoms, 48 k-points, spin-polarised): 36 s on 4 vCPUs (AMD EPYC).", "Our DFT code, r²SCAN+U single point, 127 runs (spin-polarised): from 9 s (18 atoms, 48 k-points) to 27 s (36 atoms, 24 k-points) on 16 vCPUs (AMD EPYC), summing to 42 min.", "Our DFT code, PBEsol+U single point (18 atoms, 36 k-points, spin-polarised): 16 s on 4 vCPUs (AMD EPYC).", "Our DFT code, PBEsol+U single point (18 atoms, 175 k-points, spin-polarised): 16 s on 16 vCPUs (AMD EPYC).", "Our DFT code, PBEsol+U relaxation (18 atoms, 36 k-points, spin-polarised, 5 steps): 11 s on 16 vCPUs (AMD EPYC).", "Our DFT code, PBEsol+U single point with band energies, 3 runs (18 atoms, 175 k-points, spin-polarised): from 20 s (bands at 36 k-points) to 33 s (bands at 110 k-points) on 16 vCPUs (AMD EPYC), summing to 77 s.", "Our DFT code, PBEsol+U DFPT permittivity and Born charges with their ground state (18 atoms, 36 k-points, further k-points of its own for the field's response, spin-polarised): 46 s on 16 vCPUs (AMD EPYC).", "phonopy, phonon spectrum and thermal properties from given force constants (9 atoms): 5 s on 4 vCPUs (AMD EPYC).", "phonopy, phonon density of states from given force constants (9 atoms): 3 s on 4 vCPUs (AMD EPYC).", "Together these used 12 vCPU-hours."]}}